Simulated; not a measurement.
{"formula": "Ca2Mg2GeSi", "space_group": "P4mm", "property": "infrared spectrum", "method": {"name": "r²SCAN, from the harmonic vibrations at Γ and the Born charges", "program": "our DFT code", "known_error": "In our tests of r²SCAN on 200 measured infrared and Raman lines of 41 crystals, half of the frequencies were within 1.6% and nine in ten within 7%, soft ones worst, but no intensity was compared with a measurement."}, "notes": ["By symmetry, the optical modes are B1, seen in Raman spectra alone; and 4A1 + 5E, seen in both Raman and infrared spectra.", "Only a few kinds of bond are examined in naming a mode's motion, so it may also stretch others.", "The lines are at their harmonic, transverse frequencies. Stability away from Γ wasn't calculated. Intensities are areas, averaged over directions and for a mole of the formula as it's written. A relative one has the largest as 100, and is null where symmetry forbids the line. Brackets give the direction of the field that is absorbed. Only the main shares of the kinetic energy are given."], "caution": "Some of these results are doubtful; see the notes after them.", "structure": {"cell": {"a": 4.391, "c": 7.295}, "sites": [["Ca", "1a", 0, 0, 0], ["Ca", "1b", 0.5, 0.5, 0.3086], ["Mg", "2c", 0.5, 0, 0.6554], ["Ge", "1a", 0, 0, 0.4214], ["Si", "1b", 0.5, 0.5, 0.8853]], "relaxed_in": "r²SCAN", "starting_structure": "a calculated one from the Open Quantum Materials Database"}, "values": {"infrared_active_lines": 9, "strongest_line_cm-1": null}, "ground_state": {"method": "r²SCAN", "program": "our DFT code", "energy_above_hull_meV_per_atom": 24, "magnetic_order": "none"}, "repeats": [{"of": "the infrared spectrum", "report": ["Where the record gives no value, any figure that this repeat has for it isn't a value either.", "The force constants were calculated again, by displacements in VASP with r²SCAN, on the first calculation's structure, with no atom relaxed again. The highest mode lies at 311 cm⁻¹. The line at 240 cm⁻¹ moves to 240. The strengths weren't repeated, so the choice of the strongest line is the first calculation's. In r²SCAN the least direct gap is only 0.32 eV, and under 1 eV VASP's response needs more k-points than we give it time for.", "A value that rests on strengths which weren't repeated (here the strength of the strongest infrared line; the strength per volume of all the infrared lines; the share of the strongest infrared line in the strength of all) isn't checked by this."], "run_times": {"this_calculation": ["Our DFT code, r²SCAN DFPT Γ-point phonons with their ground state (6 atoms, 294 k-points): 27 s on 16 vCPUs (AMD EPYC)."]}}], "notes_on_the_results": {"notes": ["In r²SCAN the gap is only 0.29 eV, under the 0.3 eV that we ask of an infrared spectrum. So the spectrum's numbers are only as calculated, and none but the number of lines counts as a value.", "The Born charges, as means over directions and each element's atoms, are 2.56 for Ca, 1.27 for Mg, −3.72 for Ge and −3.93 for Si. A line's dipole needn't follow from the mean Born charges, since their principal values run from 0.76 to 1.53 for Mg.", "The remaining notes are on the crystal's structure and ground state.", "In r²SCAN, a gap as narrow as this crystal's is often half the real one, or less."]}, "run_times": {"this_property": ["Our DFT code, r²SCAN DFPT Γ-point phonons, permittivity and Born charges with their ground state (6 atoms, 294 k-points, further k-points of its own for the field's response): 98 s on 16 vCPUs (AMD EPYC)."]}}